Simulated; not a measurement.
{"formula": "Sr2Pt5B4", "space_group": "C2/m", "property": "relaxed structure and formation energy", "method": {"name": "r²SCAN", "program": "our DFT code", "known_error": "On alloys and other crystals with few anions or none in our tests, it missed measured formation enthalpies by 0.05 eV per atom and volumes by 1.5% on average. Its competing phases and elements may have used any of our builds. Put on one zero, their energies agreed within 0.13 meV per atom in nine of ten, but about one magnetic run in fifty ended in another state."}, "notes": ["A learned potential took the relaxation's first steps, and DFT finished it. No distortion of lower symmetry was looked for, except any that an order of spins or orbitals brings, so the crystal may be unstable against one.", "The values with spin–orbit coupling rest on a further run, with no atom moved. All the others leave it out. In our tests on six compounds, our DFT code and VASP differed by 0.01 eV per atom on average in the coupling's effect on the formation energy.", "The hull is built from a list of measured and predicted phases of these elements, in the same method. Most of those were relaxed by a learned potential and then loosely by DFT, which in a few left the potential's cell as it was.", "In our tests the cohesive energies of 22 transition metals missed by 0.4 eV per atom on average, and a compound carries its elements' errors in proportion.", "The states at the Fermi level are averaged over about 0.1 eV.", "A label such as Pt1 counts that element's sites, in the structure's order.", "The formation energy is relative to fcc Sr (ferromagnetic in r²SCAN, unlike the real metal; the moments lower that metal by about 8 meV per Sr atom), fcc Pt and α-rhombohedral B.", "Our list of phases has no other structure of this formula, so none was compared."], "structure": {"cell": {"a": 10.21, "b": 5.499, "c": 7.384, "beta": 124.83}, "sites": [["Sr", "4i", 0.2804, 0, 0.8687], ["Pt", "2a", 0, 0, 0], ["Pt", "8j", 0.0745, 0.2445, 0.3736], ["B", "4i", 0.221, 0, 0.3258], ["B", "4i", 0.402, 0, 0.3729]], "relaxed_in": "r²SCAN", "before_relaxation": {"source": "a calculated one from the Alexandria database", "space_group": "C2/m", "cell": {"a": 10.277, "b": 5.553, "c": 7.457, "beta": 125.1}, "sites": [["Sr", "4i", 0.2801, 0, 0.8675], ["Pt", "2a", 0, 0, 0], ["Pt", "8j", 0.0742, 0.2449, 0.373], ["B", "4i", 0.2213, 0, 0.3275], ["B", "4i", 0.4019, 0, 0.3747]]}}, "values": {"formation_energy_eV_per_atom": -0.624, "energy_above_hull_meV_per_atom": 77, "cohesive_energy_eV_per_atom": 5.78, "band_gap_eV": 0.0, "states_at_fermi_level_per_eV_per_atom": 0.22, "unenhanced_sommerfeld_coefficient_mJ_per_K2_per_mol_of_atoms": 0.51, "density_g_per_cm3": 11.65, "volume_Å3_per_atom": 15.47, "magnetic_order": "none", "formation_energy_with_spin_orbit_eV_per_atom": -0.6, "band_gap_with_spin_orbit_eV": 0.0, "states_at_fermi_level_with_spin_orbit_per_eV_per_atom": 0.21, "dimensions_of_bonding": 3, "is_polar": false, "nearest_neighbours_Å": {"B–B": 1.67, "Pt–B": 2.16, "Sr–B": 3.1}, "neighbours": {"Sr": "5 B (2 at 3.10, 1 at 3.18 and 2 at 3.23 Å), 11 Pt at 3.23 to 3.51 Å and 3 Sr (2 at 3.62 and 1 at 3.73 Å) [2 more B at 3.70 to 3.75 Å]", "Pt1": "2 B at 2.16 Å (180° apart), 4 Pt at 2.76 Å and 6 Sr (4 at 3.32 and 2 at 3.51 Å)", "Pt2": "4 B at 2.19 to 2.44 Å, 5 Pt at 2.69 to 3.01 Å and 4 Sr at 3.23 to 3.48 Å", "B1": "1 B at 1.67 Å, 5 Pt (1 at 2.16, 2 at 2.19 and 2 at 2.44 Å) and 2 Sr at 3.10 Å", "B2": "2 B at 1.67 and 1.80 Å (131° apart), 4 Pt (2 at 2.24 and 2 at 2.25 Å) and 3 Sr (1 at 3.18 and 2 at 3.23 Å)"}, "lowest_mixture_of_other_formulas": [{"formula": "Sr3Pt7B2", "space_group": "R-3m", "share_of_atoms": 0.449, "formation_energy_eV_per_atom": -0.859, "structure_is_from": "OQMD"}, {"formula": "SrPt6B2", "space_group": "P6/mmm", "share_of_atoms": 0.289, "formation_energy_eV_per_atom": -0.614, "structure_is_by_analogy": true}, {"formula": "SrB6", "space_group": "Pm-3m", "share_of_atoms": 0.262, "formation_energy_eV_per_atom": -0.527, "structure_is_from": "the Materials Project"}], "energy_above_that_mixture_meV_per_atom": 77}, "notes_on_the_results": {"notes": ["No lower state came from starting with parallel spins.", "Its electrons could fill whole bands, but these overlap the next by at least 0.95 eV."]}, "run_times": {"relaxation_and_ground_state": ["The learned potential PET-MAD, first guess at the structure, which DFT may not use (11 atoms): 12 s on 4 vCPUs (Intel Xeon).", "Our DFT code, r²SCAN single point, 2 runs (11 atoms): 11 s (200 k-points, light settings) and 22 s (48 k-points, spin-polarised) on 4 vCPUs (Intel Xeon).", "Our DFT code, r²SCAN single point, 3 runs (11 atoms): from 6 s (200 k-points, spin-polarised, light settings) to 10 s (567 k-points) on 16 vCPUs (AMD EPYC), summing to 25 s.", "Our DFT code, r²SCAN relaxation (11 atoms, 240 k-points, 6 steps): 13 s on 16 vCPUs (AMD EPYC).", "Our DFT code, r²SCAN single point with band energies (11 atoms, 288 k-points, bands at 375 k-points): 15 s on 16 vCPUs (AMD EPYC).", "Our DFT code, r²SCAN single point with density of states (11 atoms, 135 k-points, 1,080-point k-mesh for the density of states): 9 s on 16 vCPUs (AMD EPYC).", "Our DFT code, r²SCAN+SOC single point with density of states (11 atoms, 135 k-points, 1,080-point k-mesh for the density of states): 42 s on 16 vCPUs (AMD EPYC).", "Together these used 31 vCPU-minutes."]}}